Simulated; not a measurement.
{"formula": "PtCu4Ga", "space_group": "P-3m1", "property": "optical response and colour of a metal", "method": {"name": "r²SCAN", "program": "dft", "known_error": "In our tests on 21 metals, its reflectance near 633 nm missed the measured one by 4 percentage points in the median, but by 19 to 28 in copper, TiN and AuAl₂, and in an earlier test by 38 in VN."}, "notes": ["The spectrum is that of independent particles, without local fields or spin–orbit coupling. The free electrons' damping isn't calculated, but taken as 0.1 eV. The transitions between bands are smeared by 0.1 eV, and their lifetimes, which would smooth peaks and dips, are left out.", "A reflectance is a flat surface's at normal incidence, and the colour is that of its mirror reflection in daylight. They and ε are means over polarisations. The film is free-standing and has that mean ε, and the sunlight is AM1.5G. The sphere is far smaller than the wavelength, and a value for a range is a mean over photon energy.", "r²SCAN puts the filled d bands of Cu too high, so any transitions from them begin too low, in a true metal by some tenths of an eV.", "The lowest plasmon is taken as the first energy at which ε₁ rises through zero with an ε₂ under 2, or under 5 if that zero is sharp. The strongest peak of energy loss can lie far higher. Over 8 eV ε₁ often grazes zero, so the plasmon can be many eV wide, and another zero could have counted. Its energy hasn't been tested against measurement."], "values": {"unscreened_plasma_energy_of_free_electrons_eV": 7.28, "least_unscreened_plasma_energy_over_polarisations_eV": 7.08, "polarisation_of_plasmon_and_onset": "none, as they are those of the mean ε", "lowest_plasmon_eV": 14.25, "interband_onset_eV": null, "reflectance_percent": {"450 nm": 49, "550 nm": 59, "633 nm": 70, "650 nm": 72}, "permittivity_at_633_nm": {"ε1": -11, "ε2": 9.4}, "interband_ε2": {"0.5 eV": 52, "0.75 eV": 40, "1 eV": 23, "1.25 eV": 17, "1.5 eV": 14, "2 eV": 8.6, "3 eV": 8.2, "5 eV": 6.7}, "plasmonic_quality_−ε1/ε2_at_633_nm": 1.2, "colour_CIELAB": {"L*": 82, "a*": 4, "b*": 11, "C*": 12}, "sunlight_absorbed_by_an_opaque_piece_percent": 28, "daylight_through_a_10_nm_film_percent": 40, "width_of_hyperbolic_range_eV": 0.0, "absorption_of_a_small_sphere_in_water_um2_per_um3": {"400 to 700 nm": 27, "700 to 1350 nm": 3.2}, "mean_interband_ε2_from_800_to_2500_nm": 27}, "structure": {"cell": {"a": 4.163, "c": 5.057}, "sites": [["Pt", "1a", 0, 0, 0], ["Cu", "2d", "1/3", "2/3", 0.1996], ["Cu", "2d", "1/3", "2/3", 0.6969], ["Ga", "1b", 0, 0, 0.5]], "relaxed_in": "r²SCAN", "starting_structure": "a calculated one from the Alexandria database"}, "ground_state": {"method": "r²SCAN", "program": "dft", "energy_above_hull_meV_per_atom": 68, "magnetic_order": "none"}, "notes_on_the_results": {"notes": ["The free electrons' plasma energy is 7.28 eV (7.1 across c and 7.7 along c). The mean ε₁ first rises through zero at 4.45 eV, but with an ε₂ of 5.9 that is too damped to count as a plasmon. The lowest zero that is sharp, or has little loss, is the plasmon at 14.25 eV.", "The mean ε₂ of the transitions between bands is already over 1 at 0.3 eV, the lowest energy that is looked at, so no onset is given. A clear window, in which it stays under 1 just above the plasmon, is looked for only where the plasmon lies under 5 eV.", "At 633 nm, depending on the polarisation, it reflects 72% across c and 67% along c, a contrast of 6 points by the unrounded values.", "The absorption of a small sphere of it in water has no strong, clear peak between 0.5 and 5 eV, but rises to 56 μm² per μm³ by 5 eV. The sphere's plasmon needs ε₁ near −3.5 and a small ε₂.", "From 4.30 eV to 6.01 eV, ε₁ is negative for one polarisation and positive for another, and that is the widest of several such stretches. But to count as hyperbolic it has to be larger in size than ε₂ in both, and no such range is 0.05 eV wide. Within that stretch it comes nearest at 4.60 eV, where ε is 1.1 + 5.5i across c and −1.1 + 6.8i along c."]}, "run_times": {"this_property": ["r²SCAN single point with independent-particle optics (6 atoms, 972 k-points, 86 bands, k·p interpolation between the k-points): 48 s on 4 vCPUs (Intel Xeon)."]}}